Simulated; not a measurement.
{"formula": "PbVO3Cl", "space_group": "Pnma", "property": "relaxed structure and ground state", "method": {"name": "r²SCAN", "program": "dft", "spin_orbit_shift_from": {"band gap": "r²SCAN+SOC", "formation energy": "r²SCAN+SOC"}, "in_general": "The crystal is relaxed with density functional theory in a plane-wave PAW code, using r²SCAN, a meta-GGA functional, with spin. DFT starts from a learned potential's guess (PET-MAD or PET-OMat) where that lies near the starting structure, and from the starting structure too where the guess goes far. A few collinear magnetic orders are tried wherever a moment survives, and the relaxation keeps the starting symmetry unless such an order lowers it. All this is at 0 K, for perfectly ordered crystals, without zero-point energy, spin–orbit coupling, a Hubbard U or long-range dispersion forces."}, "structure": {"cell": {"a": 10.195, "b": 5.273, "c": 7.188}, "sites": [["Pb", "4c", 0.1672, 0.25, 0.111], ["V", "4c", 0.0272, 0.25, 0.569], ["O", "4c", 0.1375, 0.25, 0.7286], ["O", "8d", 0.0863, 0.0078, 0.3867], ["Cl", "4c", 0.3946, 0.25, 0.4475]], "relaxed_in": "r²SCAN", "starting_structure": "a measured one from the Crystallography Open Database", "before_relaxation": {"space_group": "Pnma", "cell": {"a": 10.022, "b": 5.287, "c": 7.171}, "sites": [["Pb", "4c", 0.1701, 0.25, 0.1154], ["V", "4c", 0.0274, 0.25, 0.5681], ["O", "4c", 0.1401, 0.25, 0.7284], ["O", "8d", 0.0892, 0.0084, 0.3867], ["Cl", "4c", 0.3951, 0.25, 0.447]]}}, "values": {"volume_Å3_per_atom": 16.1, "density_g_per_cm3": 5.87, "formation_energy_eV_per_atom": -2.089, "cohesive_energy_eV_per_atom": 4.97, "band_gap_eV": 2.41, "least_direct_gap_eV": 2.51, "formation_energy_with_spin_orbit_eV_per_atom": -2.032, "band_gap_with_spin_orbit_eV": 2.38, "magnetic_order": "none"}, "measured": ["Measured at 153 K: a = 10.022 Å, b = 5.287 Å and c = 7.171 Å (Sahin and Emirdag-Eanes, Zeitschrift für Kristallographie - New Crystal Structures 222, 159, 2007; COD 8102966). The relaxed volume is 1.7% larger. In the measured cell, the relaxed fractional coordinates put every atom within 0.05 Å of its measured place."], "notes_on_the_results": {"notes": ["Relaxed PbVO₃Cl: space group Pnma, 24 atoms in the primitive cell, 16.10 Å³ per atom, 5.87 g/cm³", "Neighbours: Pb has 3 O (2 at 2.50 and 1 at 2.77 Å) and 4 Cl (1 at 2.81, 2 at 2.95 and 1 at 3.35 Å) [4 more O at 3.28 to 3.41 Å]. V has 5 O (1 at 1.61, 2 at 1.81 and 2 at 1.93 Å) [VO₅ square pyramid]. O1 has 1 V at 1.61 Å and 1 Pb at 2.77 Å (V–O–Pb 142°). O2 has 2 V at 1.81 and 1.93 Å (100° apart) and 1 Pb at 2.50 Å. Cl has 4 Pb (1 at 2.81, 2 at 2.95 and 1 at 3.35 Å). The shortest V–V distance is 2.87 Å and Pb–V 3.59 Å.", "The strongest bonds, judged by their lengths, form layers, and the shortest contact between those is Pb–O at 3.28 Å.", "DFT ends in this structure both from the starting structure and from a learned potential's guess.", "Formation energy: −2.089 eV per atom, from fcc Pb (space group Fm-3m), bcc V (space group Im-3m), O₂ molecules and Cl₂ molecules.", "Magnetism: no moments survive from a start with parallel spins.", "Band gap (r²SCAN): 2.41 eV, indirect, from Γ to the zone-boundary point k = (0.5, 0, 0.5). The least direct gap is 2.51 eV, at Γ. Here k is in the reciprocal axes of the conventional cell.", "Band gap in r²SCAN, with spin–orbit coupling: 2.38 eV, against 2.41 eV without it. With it the least direct gap is 2.49 eV.", "In r²SCAN the coupling raises the formation energy by 0.057 eV per atom, to −2.032."]}, "run_times": {"this_calculation": ["The learned potential PET-OMat, first guess at the structure, which DFT may not use (24 atoms): 11 s on 4 vCPUs (AMD EPYC).", "r²SCAN single point, 3 runs (24 atoms): from 8 s (16 k-points) to 20 s (36 k-points, spin-polarised) on 4 vCPUs (AMD EPYC), summing to 48 s.", "r²SCAN relaxation, 2 runs (24 atoms): 12 s (108 k-points, 2 steps) and 34 s (36 k-points, 9 steps) on 16 vCPUs.", "r²SCAN relaxation, 2 runs (24 atoms, 16 k-points): 11 s (3 steps) and 15 s (5 steps) on 4 vCPUs (AMD EPYC).", "r²SCAN single point with band energies, 2 runs (24 atoms, 36 k-points): 8 s (bands at 46 k-points) and 9 s (bands at 64 k-points) on 16 vCPUs (AMD EPYC).", "r²SCAN single point with band energies (24 atoms, 36 k-points, bands at 10 k-points): 11 s on 4 vCPUs (AMD EPYC).", "r²SCAN+SOC single point with band energies, 2 runs (24 atoms, 16 k-points, bands at 14 k-points): 19 to 21 s each on 16 vCPUs (Intel Xeon).", "Together these used 34 vCPU-minutes."]}}